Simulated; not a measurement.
{"formula": "Fe2Rh3Al", "space_group": "Cmmm", "property": "plasma frequency and Fermi velocity", "method": {"name": "r²SCAN", "program": "The DFT code and BoltzTraP2 26.3.1", "known_error": "In our tests on 28 metals, its plasma frequencies missed the measured ones by 13% in the median and were mostly too high, most of all in the magnets Fe and FeSn, at 1.7 and 2.6 times the measured."}, "notes": ["BoltzTraP2 interpolated the bands from 2926 irreducible k-points. The sums over the Fermi surface are at 300 K, without spin–orbit coupling. The plasma frequency is Drude's, unscreened. All electrons are taken to have one mean free path λ, which isn't calculated. Correlations that make electrons heavier are left out.", "These are the figures of the magnetic order that is given, and can change much with that order.", "The remaining notes are on the crystal's structure and ground state.", "r²SCAN puts the magnetic metals Cr, Fe and Co too low in energy beside many of their compounds, so one that has been made can seem unstable, most of all where that element is among its competing phases.", "r²SCAN can give a metal moments that are too large, or that the real one lacks, and can choose the wrong order."], "caution": "The crystal's structure or ground state is in some doubt; see the notes after the results.", "structure": {"cell": {"a": 4.227, "b": 12.749, "c": 2.968}, "sites": [["Fe", "4i", 0, 0.3324, 0], ["Rh", "2c", 0.5, 0, 0.5], ["Rh", "4j", 0, 0.165, 0.5], ["Al", "2a", 0, 0, 0]], "relaxed_in": "r²SCAN", "starting_structure": "a calculated one from the Alexandria database"}, "values": {"plasma_frequency_eV": 4.36, "rms_fermi_velocity_1e5_m_per_s": 4.03, "resistivity_times_mean_free_path_1e-16_ohm_m2": 14.3, "lowest_plasma_frequency_eV": 3.76, "highest_plasma_frequency_eV": 4.81, "resistivity_times_mean_free_path_along_best_axis_1e-16_ohm_m2": 10.9, "resistivity_times_mean_free_path_along_worst_axis_1e-16_ohm_m2": 29.5, "spin_polarisation_of_current_percent": 53}, "ground_state": {"method": "r²SCAN", "program": "dft", "energy_above_hull_meV_per_atom": 19, "magnetic_order": "ferromagnetic"}, "notes_on_the_results": {"notes": ["The plasma frequency is 4.81 eV along c, 4.43 along a and 3.76 along b, with a root mean square of 4.36.", "The resistivity times λ is 10.9 × 10⁻¹⁶ Ω m² along c, 11.9 along a and 29.5 along b, with a harmonic mean of 14.3.", "The mean plasma frequency is 3.81 eV for the majority spin and 2.12 eV for the minority spin, which add in squares. In these sums the two spins have 0.08 and 0.51 states per eV and atom, with root-mean-square velocities of 9.32 and 2.12 × 10⁵ m/s. With one relaxation time, the current's spin polarisation is 53%, in favour of the majority spin.", "The remaining notes are on the crystal's structure and ground state.", "The ground state leaves out spin–orbit coupling, which is strong on Rh, and can change or remove the moments, and with them the order and any gap."]}, "run_times": {"this_property": ["r²SCAN single point with band energies, 12 runs (6 atoms, 1,080 k-points, spin-polarised): from 14 s (bands at 544 k-points) to 19 s (bands at 320 k-points) on 16 vCPUs (AMD EPYC), summing to 3.3 min.", "BoltzTraP2, band interpolation and Boltzmann transport, 4 runs (6 atoms, 12 bands): from 20 s (432 irreducible k-points) to 83 s (2,926 irreducible k-points) on 4 vCPUs (AMD EPYC), summing to 2.6 min.", "Together these used 64 vCPU-minutes."]}}